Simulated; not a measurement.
{"formula": "Mg4RhPd", "space_group": "P4/mmm", "property": "Bader charges", "method": {"name": "r²SCAN, with Bader's analysis of the density", "program": "our DFT code", "known_error": "In our tests on over 100 crystals, our DFT code's and VASP's mean charges of an element differed by 0.01 e in the median, and by about 0.3 e at most, in perchlorates, where our DFT code's match a calculation with all the electrons."}, "notes": ["A Bader charge is not an oxidation state: in a salt it's usually smaller, and in an alloy it also counts how the atoms share the space.", "Our own script averages the atoms' charges, and gives any maximum of the density on a bond between two like atoms of a non-metal or metalloid to those atoms.", "Electrons between the atoms, as in an electride, count as an atom's unless the density has a maximum there."], "structure": {"cell": {"a": 3.189, "c": 10.238}, "sites": [["Mg", "2g", 0, 0, 0.3512], ["Mg", "2h", 0.5, 0.5, 0.1402], ["Rh", "1a", 0, 0, 0], ["Pd", "1d", 0.5, 0.5, 0.5]], "relaxed_in": "r²SCAN", "starting_structure": "a calculated one from the Alexandria database"}, "values": {"mean_charges_e": {"Mg": 1.44, "Rh": -3.03, "Pd": -2.74}, "mean_basin_volumes_Å3": {"Mg": 7.2, "Rh": 38.2, "Pd": 37.1}}, "ground_state": {"method": "r²SCAN", "program": "our DFT code", "energy_above_hull_meV_per_atom": 8, "magnetic_order": "none"}, "run_times": {"this_property": ["Our DFT code, r²SCAN single point with Bader charges (6 atoms, 864 k-points): 12 s on 4 vCPUs (AMD EPYC)."]}}